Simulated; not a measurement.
{"formula": "ZrB12", "space_group": "Fm-3m", "property": "the elastic constants, and the bulk, shear and Young's moduli", "method": {"name": "small strains, starting from the crystal as relaxed in revTPSS", "program": "VASP 6.6.1", "run_in": "revTPSS", "as_run": ["VASP strained the relaxed crystal, in revTPSS."], "in_general": "The cell is strained slightly along each independent direction, its atoms are relaxed, and the elastic constants are read from the stresses, in the ground state's own method and magnetic order. The moduli are Hill's means for a dense polycrystal at 0 K. They say how a perfect crystal gives at first, and nothing of when it yields or breaks. Our DFT code, VASP or ABINIT gives the forces and stresses, and our own scripts fit the constants to them. Outside our DFT code they also relax the atoms, and they correct VASP's stress for its cutoff."}, "notes": ["VASP strained the relaxed crystal, in revTPSS."], "structure": {"cell": {"a": 7.368}, "sites": [["Zr", "4a", 0, 0, 0], ["B", "48i", 0.5, 0.1697, 0.1697]], "relaxed_in": "revTPSS", "starting_structure": "a measured one from the Crystallography Open Database"}, "values": {"bulk_modulus_in_GPa": 241, "shear_modulus_in_GPa": 212, "Young's_modulus_in_GPa": 492}, "notes_on_the_results": {"notes": ["Elastic constants in GPa (atoms relaxed under strains of about 2%): C₁₁ = 447, C₁₂ = 138, C₄₄ = 263.", "A polycrystal, by Hill's mean: bulk modulus 241 GPa, shear modulus 212 GPa, Young's modulus 492 GPa, Poisson's ratio 0.16."]}, "run_times": {"this_calculation": ["The learned potential PET-OMat, finite-difference Hessian to precondition DFT's relaxation, 2 runs (13 atoms): 12 to 13 s each on 4 vCPUs (AMD EPYC).", "VASP, revTPSS relaxation in a fixed cell for the elastic constants, 2 runs (13 atoms, 11×11×11 k-mesh, 3 steps): 5.5 to 5.9 min each on 16 vCPUs (AMD EPYC).", "Together these used 3.1 vCPU-hours."]}}